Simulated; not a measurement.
{"formula": "Sr6NiAu2", "space_group": "R-3", "property": "magnetic ground state among collinear orders", "method": {"name": "r²SCAN", "program": "dft", "known_error": "On metals of V to Ni other than oxides and halides in our tests, it told rightly whether a magnet has a net moment or is an antiferromagnet in 82 of 96, made strong magnets' net moments 14% too large on average, and gave moments to 13 of 22 that have no magnetic order. Its competing phases and elements may have used any of our builds. Put on one zero, their energies agreed within 0.13 meV per atom in nine of ten, but about one magnetic run in fifty ended in another state."}, "notes": ["The moments are spins alone, and a site's is that within a sphere whose radius is about 0.4 of its atom's shortest bond.", "The values with spin–orbit coupling rest on a further run, with no atom moved and the spins started along c. All the others leave it out.", "The polarisation is averaged over about 0.1 eV.", "Moments that are too large can reverse the polarisation's sign, as they do in iron.", "In our tests r²SCAN made most magnetic metals' net moments too large, a few by over half. A weak moment can be several times too large, and even a large one may not be real."], "caution": "Some of these results are doubtful; see the notes after them.", "values": {"magnetic_order": "ferromagnetic", "kind_of_order_is_decided_in_this_method": false, "net_moment_μB_per_formula_unit": 0.1, "magnetisation_T": 0.003, "site_moments_μB": {"Ni": 0.15}, "spin_polarisation_at_fermi_level_percent": 7, "with_spin_orbit": {"sizes_of_spin_moments_μB": {"Ni": 0.18}, "net_spin_moment_μB_per_formula_unit": 0.1}, "without_it_on_the_same_k_points": {"sizes_of_spin_moments_μB": {"Ni": 0.19}, "net_spin_moment_μB_per_formula_unit": 0.12}, "list_of_orders": [{"order": "parallel spins", "energy_meV_per_magnetic_atom": 0}, {"order": "no moments", "energy_meV_per_magnetic_atom": 3.9}]}, "structure": {"cell": {"a": 7.636, "c": 21.524}, "sites": [["Sr", "18f", -0.0028, 0.3177, 0.0816], ["Ni", "3a", 0, 0, 0], ["Au", "6c", 0, 0, 0.1708]], "relaxed_in": "r²SCAN", "starting_structure": "a calculated one from the Alexandria database"}, "ground_state": {"method": "r²SCAN", "program": "dft", "energy_above_hull_meV_per_atom": 87}, "notes_on_the_results": {"notes": ["By their coarse meshes of k-points, the list's energies can be several meV off.", "The magnetic order is undecided, since no order with opposed spins was tried. The values are for parallel spins. DFT often gives a metal weak moments that the real one lacks, so this one's may not be real.", "This is the lowest state found from two collinear starts. The list's distances and energies, per Ni, are from rougher runs with fewer k-points, on the structure relaxed from parallel spins. With the two compared states relaxed and with the full k-points, the best other state lies 3.5 meV per Ni higher."]}}